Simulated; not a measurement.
{"formula": "VO2", "space_group": "Pmma", "property": "core-level binding energy in X-ray photoemission", "of": {"line": "O 1s"}, "method": {"name": "HSE06 without the valence electrons' spin–orbit coupling, with a core electron taken out of one atom in a supercell of 96 atoms, and the valence electrons relaxed (ΔSCF)", "program": "dft", "known_error": "In our tests without moments, this calculation in HSE06 missed 25 measured lines of B to Ti by 0.45 eV on average, mostly on the low side."}, "notes": ["The spins were started in the crystal's ferromagnetic order, but without its U.", "Counted from the valence band's top, an energy tells as much of that top as of the atom's charge, and a spectrum that is counted from the Fermi level would lie higher.", "The sites of O are numbered as the structure lists them, and a value without a site is the mean over its atoms.", "The energies are the calculation's own, with no measured line to set their scale. In the supercell, the DFT code's search for a lower state of the electrons was off. Satellites, vibrations and surfaces are left out.", "The remaining notes are on the crystal's structure and ground state.", "r²SCAN+U can choose the wrong magnetic order, or give one to a crystal that really has none.", "A U can give moments to a compound with one d electron that really has none, as it does the metal SrVO₃, and VO₂, whose ions really pair."], "structure": {"cell": {"a": 6.251, "b": 2.984, "c": 6.343}, "sites": [["V", "2e", 0.25, 0, 0.2241], ["V", "2f", 0.25, 0.5, 0.7272], ["O", "2e", 0.25, 0, 0.542], ["O", "2e", 0.25, 0, 0.9459], ["O", "4j", 0.0479, 0.5, 0.2467]], "relaxed_in": "r²SCAN+U (U = 1 eV on V)", "starting_structure": "a calculated one from the Materials Project"}, "values": {"binding_energy_from_the_valence_band_top_eV": 527.17, "binding_energy_from_the_valence_band_top_by_site_eV": {"O1": 527.03, "O2": 527.22, "O3": 527.21}, "counted_from": "the valence band's top"}, "ground_state": {"method": "r²SCAN+U", "program": "dft", "energy_above_hull_meV_per_atom": 8, "magnetic_order": "ferromagnetic"}, "notes_on_the_results": {"notes": ["The hole leaves the supercell charged. The DFT code adds 0.19 eV for its periodic images, with the electrons' permittivity of 9.9 to 11.5 that it gives in PBEsol+U.", "The remaining notes are on the crystal's structure and ground state.", "The crystal's relaxation began in space group P4_2/mnm with 6 atoms in the primitive cell, and didn't keep that symmetry.", "The crystal lies 8 meV per atom above another structure of this formula, one from our own calculations in space group P2_1/c."]}, "run_times": {"this_property": ["HSE06 single point (24 atoms, 32 k-points, spin-polarised): 3.8 min on 16 vCPUs (AMD EPYC).", "PBEsol+U DFPT permittivity and Born charges with their ground state (24 atoms, 128 k-points, 512-point k-mesh for the field's response in a reduced basis, spin-polarised): 7.0 min on 16 vCPUs (AMD EPYC).", "pydefect, image-charge correction: 2 s on 4 vCPUs (AMD EPYC).", "HSE06 ΔSCF core-level binding energy from a ground state and a core-hole run, 3 runs (96 atoms, 8 k-points, spin-polarised): 2.0 to 2.4 h each on 32 vCPUs (AMD EPYC), summing to 6.6 h.", "r²SCAN+U single point (24 atoms, 32 k-points, spin-polarised): 28 s on 4 vCPUs (AMD EPYC).", "r²SCAN+U single point (24 atoms, 128 k-points, spin-polarised): 12 s on 16 vCPUs (AMD EPYC).", "r²SCAN single point (24 atoms, 32 k-points, spin-polarised): 37 s on 4 vCPUs (AMD EPYC).", "r²SCAN ΔSCF core-level binding energy from a ground state and a core-hole run, 3 runs (96 atoms, 32 k-points, spin-polarised): 8.7 to 10 min each on 16 vCPUs (AMD EPYC), summing to 29 min.", "Together these used 221 vCPU-hours."]}}